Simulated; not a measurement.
{"pair": "Al–Nb", "atomic_numbers": [13, 41], "series": ["Short-range repulsion between Al and another atom", "Short-range repulsion between Nb and another atom"], "about": "The energy of two neutral atoms as they're pushed together, over that of the separate atoms in the same method. It sets how an ion scatters and slows in plasma etching, sputtering and implantation. Each value is that of the lowest electronic state found with the nuclei at rest. A real collision can be too fast to stay in that state, and can eject electrons, and in a solid the neighbours change the last few eV.", "method": "All-electron calculations in PySCF, spin-unrestricted, with scalar relativity (spin-free X2C), Gaussian nuclei, density fitting and no spin–orbit coupling. The basis is Dyall's uncontracted all-electron triple-zeta one, to which we added even-tempered diffuse functions, and d and f functions in its gaps. It has no counterpoise correction. Of the functionals, r²SCAN is the main one, and only ωB97M-V has a term for dispersion.", "search": "At each distance r²SCAN searched the spins and the numbers of filled σ, π, δ and φ orbitals, in the like double-zeta basis, with real orbitals and the symmetry C2v. It moved one electron at a time, tried the neighbouring distances' configurations and orbitals, and tried opposite spins on the two atoms. The other methods ranked up to twelve of its configurations within 2 eV of its lowest, in that basis. Its own lowest few and each of theirs were then run in the triple-zeta basis, where each method gives its lowest. They all start from r²SCAN's orbitals, so they can miss a state that it puts higher or lacks, as where Hartree–Fock would part the two spins further, or slide into another of the same symmetry. No solution's stability was tested, so one may be a saddle point, and too high. For each free atom, up to eight within 2 eV were run in every method. A d-block atom was also run from every high-spin filling of its s and d orbitals, and of their hybrids. Under about 100 eV, Hartree–Fock then made a like search of its own for the pair, and gives the lower of its two results. MP2 and CCSD(T) weren't run on that search's states.", "correlated_methods": "CCSD(T) is unrestricted MP2 in the triple-zeta basis, plus the difference between CCSD(T) and MP2 in the double-zeta one, without its highest empty orbitals. For the pair it's the lowest over the configurations that are lowest in r²SCAN, ωB97M-V or MP2. A run with an amplitude over 0.6 has broken down, and isn't counted, for the pair or for an atom. CCSD(T) also needs the same Hartree–Fock determinant in both bases. So under 100 eV it isn't given where a jump in the difference between their MP2 correlation energies suggests otherwise, as at about 0.2% of points. MP2 and CCSD(T) correlate the outer 34 of the 54 electrons, and are given only at distances where a gap still lies between those and the rest. In MP2 tests of four heavy pairs that freeze shallow shells, that raised the repulsion by up to 4% at 20 to 110 eV, and by up to 16% at a few eV.", "formulas": "ZBL, Kr–C and Molière aren't calculations of this pair. They're the general screened Coulomb formulas that simulators of sputtering and implantation use, with the last two on Firsov's screening length, as in SDTrimSP's manual (Mutzke et al., report IPP 2019-02).", "numerical_checks": "A sample of 89 pairs was searched again, about twice as widely. Atoms with open d shells are the hardest to search, and there is one such atom in 39 of those pairs, and two in 14. Of the sample's 1845 distances, the second search was over 0.05 eV lower at 5 (at worst by 0.08 eV, for Mg–La at 2.2 Å, or 4% of its energy of 2.11 eV), and the first at 4 (at worst by 0.12 eV, for Br–Zr at 2 Å, or 7.1% of its energy of -1.67 eV). At 24 test geometries of 12 pairs, a much finer grid, exact integrals on the same density, and dropping fewer nearly dependent functions each moved r²SCAN's repulsion by at most 0.004 eV, and at most 0.7%.", "lab_check": "This sort of pair hasn't been checked against measurements, which we have only for pairs of noble gases. Pairs of noble gases missed our check against 26 curves of 14 pairs, which were fitted to the scattering of fast beams between 1954 and 1974, and mostly come from one review (Leonas, Sov. Phys. Usp. 15, 266 (1973)). At the middles of those curves, from 0.4 to 78 eV, r²SCAN's closest approach is off by a mean 5.4% (the mark was 5%, the signed mean is +3.7% and the worst 13%), CCSD(T)'s by 5.4% and the ZBL formula's by 9.7%. In its changes between pairs, of a mean 0.61 Å, r²SCAN is off by 21% (the mark was a third), with the right sign in 219 of the 222 over 0.1 Å.", "doubts": ["Some of these results are doubtful; see the notes after them."], "free_atoms_in_r²SCAN": {"Al": {"spin": 1, "highest_filled_level_eV": -3.33}, "Nb": {"spin": 5, "highest_filled_level_eV": -3.63}}, "energies_eV": [{"distance_Å": 0.2, "r²SCAN": 9909.4, "LDA": 9890.4, "PBE0": 9906.6, "ωB97M-V": 9910.5, "Hartree–Fock": 9924.4, "ZBL": 9725.0, "Kr–C": 9654.7, "Molière": 9364.9}, {"distance_Å": 0.25, "r²SCAN": 6092.3, "LDA": 6077.6, "PBE0": 6089.9, "ωB97M-V": 6092.9, "Hartree–Fock": 6103.9, "MP2": 6094.4, "CCSD(T)": 6096.2, "ZBL": 6019.7, "Kr–C": 6034.0, "Molière": 5971.7}, {"distance_Å": 0.3, "r²SCAN": 3968.3, "LDA": 3955.8, "PBE0": 3966.3, "ωB97M-V": 3968.9, "Hartree–Fock": 3977.9, "MP2": 3969.2, "CCSD(T)": 3970.8, "ZBL": 3942.2, "Kr–C": 3990.1, "Molière": 4065.8}, {"distance_Å": 0.35, "r²SCAN": 2728.8, "LDA": 2717.6, "PBE0": 2727.2, "ωB97M-V": 2729.3, "Hartree–Fock": 2738.1, "MP2": 2729.4, "CCSD(T)": 2731.0, "ZBL": 2691.9, "Kr–C": 2746.0, "Molière": 2898.0}, {"distance_Å": 0.4, "r²SCAN": 1962.7, "LDA": 1952.5, "PBE0": 1961.4, "ωB97M-V": 1963.2, "Hartree–Fock": 1972.4, "MP2": 1963.4, "CCSD(T)": 1965.0, "ZBL": 1899.1, "Kr–C": 1947.8, "Molière": 2134.5}, {"distance_Å": 0.45, "r²SCAN": 1445.3, "LDA": 1436.3, "PBE0": 1444.3, "ωB97M-V": 1445.6, "Hartree–Fock": 1454.8, "MP2": 1445.3, "CCSD(T)": 1447.0, "ZBL": 1375.6, "Kr–C": 1415.3, "Molière": 1610.2}, {"distance_Å": 0.5, "r²SCAN": 1061.6, "LDA": 1054.6, "PBE0": 1060.6, "ωB97M-V": 1061.7, "Hartree–Fock": 1066.9, "MP2": 1061.1, "CCSD(T)": 1061.7, "ZBL": 1018.2, "Kr–C": 1049.0, "Molière": 1236.6}, {"distance_Å": 0.6, "r²SCAN": 591.6, "LDA": 586.5, "PBE0": 591.0, "ωB97M-V": 591.6, "Hartree–Fock": 595.4, "MP2": 590.8, "CCSD(T)": 591.1, "ZBL": 587.2, "Kr–C": 604.8, "Molière": 757.3}, {"distance_Å": 0.7, "r²SCAN": 358.3, "LDA": 354.1, "PBE0": 357.9, "ωB97M-V": 358.2, "Hartree–Fock": 362.0, "MP2": 357.9, "CCSD(T)": 358.0, "ZBL": 356.7, "Kr–C": 366.8, "Molière": 480.0}, {"distance_Å": 0.8, "r²SCAN": 232.5, "LDA": 228.7, "PBE0": 232.2, "ωB97M-V": 232.4, "Hartree–Fock": 237.1, "MP2": 232.0, "CCSD(T)": 232.5, "ZBL": 225.2, "Kr–C": 231.2, "Molière": 311.4}, {"distance_Å": 0.9, "r²SCAN": 156.1, "LDA": 152.5, "PBE0": 155.7, "ωB97M-V": 155.8, "Hartree–Fock": 160.7, "MP2": 155.7, "CCSD(T)": 156.1, "ZBL": 146.5, "Kr–C": 150.1, "Molière": 205.5}, {"distance_Å": 1.0, "r²SCAN": 104.6, "LDA": 101.5, "PBE0": 104.4, "ωB97M-V": 104.4, "Hartree–Fock": 108.9, "MP2": 104.2, "CCSD(T)": 104.3, "ZBL": 97.57, "Kr–C": 99.75, "Molière": 137.3}, {"distance_Å": 1.1, "r²SCAN": 68.27, "LDA": 65.57, "PBE0": 68.03, "ωB97M-V": 68.0, "Hartree–Fock": 72.29, "MP2": 67.87, "CCSD(T)": 68.23, "ZBL": 66.34, "Kr–C": 67.48, "Molière": 92.7}, {"distance_Å": 1.2, "r²SCAN": 44.3, "LDA": 41.96, "PBE0": 44.11, "ωB97M-V": 43.99, "Hartree–Fock": 47.94, "MP2": 43.84, "CCSD(T)": 44.22, "ZBL": 45.9, "Kr–C": 46.29, "Molière": 63.11}, {"distance_Å": 1.3, "r²SCAN": 28.84, "LDA": 26.8, "PBE0": 28.69, "ωB97M-V": 28.51, "Hartree–Fock": 32.2, "MP2": 28.35, "CCSD(T)": 28.74, "ZBL": 32.27, "Kr–C": 32.11, "Molière": 43.27}, {"distance_Å": 1.4, "r²SCAN": 18.91, "LDA": 17.15, "PBE0": 18.84, "ωB97M-V": 18.6, "Hartree–Fock": 22.01, "MP2": 18.45, "CCSD(T)": 18.83, "ZBL": 23.02, "Kr–C": 22.48, "Molière": 29.84}, {"distance_Å": 1.5, "r²SCAN": 12.13, "LDA": 10.64, "PBE0": 12.2, "ωB97M-V": 11.98, "Hartree–Fock": 15.32, "MP2": 12.06, "CCSD(T)": 12.18, "ZBL": 16.64, "Kr–C": 15.85, "Molière": 20.69}, {"distance_Å": 1.6, "r²SCAN": 7.615, "LDA": 6.267, "PBE0": 7.697, "ωB97M-V": 7.488, "Hartree–Fock": 10.74, "MP2": 7.419, "CCSD(T)": 7.569, "ZBL": 12.18, "Kr–C": 11.24, "Molière": 14.41}, {"distance_Å": 1.8, "r²SCAN": 2.591, "LDA": 1.401, "PBE0": 2.674, "ωB97M-V": 2.5, "Hartree–Fock": 4.795, "MP2": 2.341, "CCSD(T)": 2.441, "ZBL": 6.742, "Kr–C": 5.732, "Molière": 7.065}, {"distance_Å": 2.0, "r²SCAN": 0.095, "LDA": -0.709, "PBE0": 0.208, "ωB97M-V": 0.365, "Hartree–Fock": 1.755, "MP2": 0.009, "CCSD(T)": 0.208, "ZBL": 3.879, "Kr–C": 2.967, "Molière": 3.508}, {"distance_Å": 2.2, "r²SCAN": -1.435, "LDA": -2.147, "PBE0": -1.308, "ωB97M-V": -1.123, "Hartree–Fock": 0.208, "MP2": -1.472, "CCSD(T)": -1.308, "ZBL": 2.305, "Kr–C": 1.553, "Molière": 1.759}, {"distance_Å": 2.4, "r²SCAN": -2.068, "LDA": -2.707, "PBE0": -1.912, "ωB97M-V": -1.701, "Hartree–Fock": -0.452, "MP2": -1.992, "CCSD(T)": -1.901, "ZBL": 1.405, "Kr–C": 0.82, "Molière": 0.89}], "closest_approach": {"about": "The turning point of a head-on collision with that energy in the centre-of-mass frame, by interpolating each method's energies.", "values": [{"energy_eV": 1, "distance_Å": {"r²SCAN": 1.914, "LDA": 1.829, "PBE0": 1.923, "ωB97M-V": 1.93, "Hartree–Fock": 2.079, "MP2": 1.901, "CCSD(T)": 1.917, "ZBL": 2.543, "Kr–C": 2.338, "Molière": 2.366}, "formulas'_errors_in_%_of_r²SCAN's_distance": {"ZBL": 32.8, "Kr–C": 22.1, "Molière": 23.6}, "of_the_methods_but_Hartree–Fock": {"spread_in_%_of_r²SCAN's_distance": 5.3, "against_ZBL": "all stop the atoms closer together"}}, {"energy_eV": 3, "distance_Å": {"r²SCAN": 1.777, "LDA": 1.714, "PBE0": 1.781, "ωB97M-V": 1.77, "Hartree–Fock": 1.902, "MP2": 1.763, "CCSD(T)": 1.768, "ZBL": 2.097, "Kr–C": 1.997, "Molière": 2.045}, "formulas'_errors_in_%_of_r²SCAN's_distance": {"ZBL": 18.0, "Kr–C": 12.4, "Molière": 15.1}, "of_the_methods_but_Hartree–Fock": {"spread_in_%_of_r²SCAN's_distance": 3.8, "against_ZBL": "all stop the atoms closer together"}}, {"energy_eV": 10, "distance_Å": {"r²SCAN": 1.542, "LDA": 1.512, "PBE0": 1.544, "ωB97M-V": 1.539, "Hartree–Fock": 1.619, "MP2": 1.54, "CCSD(T)": 1.542, "ZBL": 1.665, "Kr–C": 1.634, "Molière": 1.702}, "formulas'_errors_in_%_of_r²SCAN's_distance": {"ZBL": 8.0, "Kr–C": 6.0, "Molière": 10.4}, "of_the_methods_but_Hartree–Fock": {"spread_in_%_of_r²SCAN's_distance": 2.0, "against_ZBL": "all stop the atoms closer together"}}, {"energy_eV": 30, "distance_Å": {"r²SCAN": 1.291, "LDA": 1.275, "PBE0": 1.29, "ωB97M-V": 1.288, "Hartree–Fock": 1.318, "MP2": 1.287, "CCSD(T)": 1.29, "ZBL": 1.321, "Kr–C": 1.319, "Molière": 1.399}, "formulas'_errors_in_%_of_r²SCAN's_distance": {"ZBL": 2.4, "Kr–C": 2.2, "Molière": 8.4}, "of_the_methods_but_Hartree–Fock": {"spread_in_%_of_r²SCAN's_distance": 1.2, "against_ZBL": "all stop the atoms closer together"}}, {"energy_eV": 100, "distance_Å": {"r²SCAN": 1.011, "LDA": 1.004, "PBE0": 1.01, "ωB97M-V": 1.01, "Hartree–Fock": 1.021, "MP2": 1.01, "CCSD(T)": 1.01, "ZBL": 0.994, "Kr–C": 0.999, "Molière": 1.081}, "formulas'_errors_in_%_of_r²SCAN's_distance": {"ZBL": -1.7, "Kr–C": -1.1, "Molière": 6.9}, "of_the_methods_but_Hartree–Fock": {"spread_in_%_of_r²SCAN's_distance": 0.7, "against_ZBL": "all stop the atoms farther apart"}}, {"energy_eV": 300, "distance_Å": {"r²SCAN": 0.74, "LDA": 0.737, "PBE0": 0.739, "ωB97M-V": 0.74, "Hartree–Fock": 0.743, "MP2": 0.739, "CCSD(T)": 0.74, "ZBL": 0.737, "Kr–C": 0.743, "Molière": 0.809}, "formulas'_errors_in_%_of_r²SCAN's_distance": {"ZBL": -0.4, "Kr–C": 0.4, "Molière": 9.4}, "of_the_methods_but_Hartree–Fock": {"spread_in_%_of_r²SCAN's_distance": 0.4, "against_ZBL": "they disagree on the sign"}}, {"energy_eV": 1000, "distance_Å": {"r²SCAN": 0.51, "LDA": 0.509, "PBE0": 0.51, "ωB97M-V": 0.51, "Hartree–Fock": 0.511, "MP2": 0.51, "CCSD(T)": 0.51, "ZBL": 0.503, "Kr–C": 0.508, "Molière": 0.542}, "formulas'_errors_in_%_of_r²SCAN's_distance": {"ZBL": -1.3, "Kr–C": -0.3, "Molière": 6.4}, "of_the_methods_but_Hartree–Fock": {"spread_in_%_of_r²SCAN's_distance": 0.2, "against_ZBL": "all stop the atoms farther apart"}}, {"energy_eV": 3000, "distance_Å": {"r²SCAN": 0.3367, "LDA": 0.3362, "PBE0": 0.3366, "ωB97M-V": 0.3367, "Hartree–Fock": 0.3371, "MP2": 0.3367, "CCSD(T)": 0.3368, "ZBL": 0.3353, "Kr–C": 0.3377, "Molière": 0.3446}, "formulas'_errors_in_%_of_r²SCAN's_distance": {"ZBL": -0.4, "Kr–C": 0.3, "Molière": 2.4}, "of_the_methods_but_Hartree–Fock": {"spread_in_%_of_r²SCAN's_distance": 0.2, "against_ZBL": "all stop the atoms farther apart"}}]}, "momentum_transfer_cross_section": {"about": "The classical scattering integral of 1 − cos θ over the impact area, at that energy in the centre-of-mass frame, by our own quadrature. A calculated curve counts only where it's positive, so the pair's attraction is left out. The nuclear stopping is the energy that the moving atom loses to one at rest, integrated over the impact area, and so is that area times half its loss in a head-on collision. It's for the elements' mean masses, and leaves out electronic stopping.", "values": [{"energy_eV": 100, "area_Å²": {"r²SCAN": 3.78, "LDA": 3.72, "PBE0": 3.77, "ωB97M-V": 3.77, "Hartree–Fock": 3.86, "MP2": 3.77, "CCSD(T)": 3.77, "ZBL": 3.71, "Kr–C": 3.74, "Molière": 4.32}, "formulas'_errors_in_%_of_r²SCAN's_area": {"ZBL": -1.9, "Kr–C": -0.8, "Molière": 14.4}, "nuclear_stopping": {"Al on Nb": {"energy_in_the_laboratory_eV": 129, "eV_Å²": {"r²SCAN": 170.0, "ZBL": 167.0}}, "Nb on Al": {"energy_in_the_laboratory_eV": 444, "eV_Å²": {"r²SCAN": 585.0, "ZBL": 574.0}}}}, {"energy_eV": 300, "area_Å²": {"r²SCAN": 2.18, "LDA": 2.16, "PBE0": 2.18, "ωB97M-V": 2.18, "Hartree–Fock": 2.21, "MP2": 2.18, "CCSD(T)": 2.18, "ZBL": 2.11, "Kr–C": 2.14, "Molière": 2.54}, "formulas'_errors_in_%_of_r²SCAN's_area": {"ZBL": -3.4, "Kr–C": -1.8, "Molière": 16.3}, "nuclear_stopping": {"Al on Nb": {"energy_in_the_laboratory_eV": 387, "eV_Å²": {"r²SCAN": 294.0, "ZBL": 285.0}}, "Nb on Al": {"energy_in_the_laboratory_eV": 1333, "eV_Å²": {"r²SCAN": 1010.0, "ZBL": 980.0}}}}, {"energy_eV": 1000, "area_Å²": {"r²SCAN": 1.04, "LDA": 1.04, "PBE0": 1.04, "ωB97M-V": 1.04, "Hartree–Fock": 1.05, "MP2": 1.04, "CCSD(T)": 1.04, "ZBL": 1.03, "Kr–C": 1.05, "Molière": 1.23}, "formulas'_errors_in_%_of_r²SCAN's_area": {"ZBL": -1.4, "Kr–C": 0.6, "Molière": 17.5}, "nuclear_stopping": {"Al on Nb": {"energy_in_the_laboratory_eV": 1290, "eV_Å²": {"r²SCAN": 470.0, "ZBL": 463.0}}, "Nb on Al": {"energy_in_the_laboratory_eV": 4443, "eV_Å²": {"r²SCAN": 1620.0, "ZBL": 1600.0}}}}, {"energy_eV": 3000, "area_Å²": {"r²SCAN": 0.494, "LDA": 0.492, "PBE0": 0.494, "ωB97M-V": 0.494, "Hartree–Fock": 0.495, "MP2": 0.494, "CCSD(T)": 0.494, "ZBL": 0.483, "Kr–C": 0.492, "Molière": 0.537}, "formulas'_errors_in_%_of_r²SCAN's_area": {"ZBL": -2.3, "Kr–C": -0.4, "Molière": 8.8}, "nuclear_stopping": {"Al on Nb": {"energy_in_the_laboratory_eV": 3871, "eV_Å²": {"r²SCAN": 667.0, "ZBL": 652.0}}, "Nb on Al": {"energy_in_the_laboratory_eV": 13330, "eV_Å²": {"r²SCAN": 2300.0, "ZBL": 2240.0}}}}]}, "electronic_states": {"about": "In r²SCAN. The screening is the energy as a share of the bare nuclei's repulsion. The spin is the excess of electrons with one spin over those with the other, or 2S. Where S² is well over S(S + 1), the determinant mixes several spin states, and its spin needn't be the true ground state's. Other methods' spins are given where their lowest configuration's differs. A dipole is positive if the second atom's end is. The next configuration's energy is over the lowest's, and is given only where one that was run lies within 1 eV. It has to differ in its numbers of σ, π, δ or φ electrons, or of doubly filled orbitals.", "values": [{"distance_Å": 0.2, "screening": 0.258, "electrons": "22 σ, 24 π, 8 δ", "spin": 0, "S²": 0.12, "highest_filled_level_eV": -1.47, "dipole_D": 1.17, "spin_in_other_methods": {"PBE0": 2, "Hartree–Fock": 2}, "next_configuration_eV": 0.21, "starts_tried": 12}, {"distance_Å": 0.25, "screening": 0.198, "electrons": "22 σ, 24 π, 8 δ", "spin": 0, "S²": 0.0, "highest_filled_level_eV": -4.38, "dipole_D": 0.02, "starts_tried": 6}, {"distance_Å": 0.3, "screening": 0.155, "electrons": "22 σ, 24 π, 8 δ", "spin": 0, "S²": 0.0, "highest_filled_level_eV": -4.36, "dipole_D": 0.76, "starts_tried": 6}, {"distance_Å": 0.35, "screening": 0.124, "electrons": "22 σ, 24 π, 8 δ", "spin": 0, "S²": 0.0, "highest_filled_level_eV": -4.01, "dipole_D": 1.88, "starts_tried": 6}, {"distance_Å": 0.4, "screening": 0.102, "electrons": "22 σ, 24 π, 8 δ", "spin": 0, "S²": 0.0, "highest_filled_level_eV": -3.61, "dipole_D": 2.95, "starts_tried": 11}, {"distance_Å": 0.45, "screening": 0.0847, "electrons": "22 σ, 24 π, 8 δ", "spin": 0, "S²": 0.0, "highest_filled_level_eV": -3.03, "dipole_D": 3.73, "next_configuration_eV": 0.92, "starts_tried": 11}, {"distance_Å": 0.5, "screening": 0.0692, "electrons": "24 σ, 22 π, 8 δ", "spin": 2, "S²": 2.12, "highest_filled_level_eV": -4.28, "dipole_D": 3.05, "next_configuration_eV": 0.76, "starts_tried": 17}, {"distance_Å": 0.6, "screening": 0.0462, "electrons": "24 σ, 22 π, 8 δ", "spin": 2, "S²": 2.06, "highest_filled_level_eV": -4.54, "dipole_D": 4.8, "starts_tried": 16}, {"distance_Å": 0.7, "screening": 0.0327, "electrons": "24 σ, 22 π, 8 δ", "spin": 2, "S²": 2.02, "highest_filled_level_eV": -4.21, "dipole_D": 5.1, "starts_tried": 17}, {"distance_Å": 0.8, "screening": 0.0242, "electrons": "24 σ, 22 π, 8 δ", "spin": 2, "S²": 2.02, "highest_filled_level_eV": -4.11, "dipole_D": 3.99, "starts_tried": 18}, {"distance_Å": 0.9, "screening": 0.0183, "electrons": "24 σ, 22 π, 8 δ", "spin": 2, "S²": 2.02, "highest_filled_level_eV": -3.95, "dipole_D": 2.57, "next_configuration_eV": 0.79, "starts_tried": 24}, {"distance_Å": 1.0, "screening": 0.0136, "electrons": "24 σ, 24 π, 6 δ", "spin": 2, "S²": 2.04, "highest_filled_level_eV": -3.69, "dipole_D": 2.13, "spin_in_other_methods": {"Hartree–Fock": 4}, "next_configuration_eV": 0.05, "starts_tried": 23}, {"distance_Å": 1.1, "screening": 0.00978, "electrons": "24 σ, 24 π, 6 δ", "spin": 2, "S²": 2.05, "highest_filled_level_eV": -3.99, "dipole_D": 2.12, "next_configuration_eV": 0.77, "starts_tried": 20}, {"distance_Å": 1.2, "screening": 0.00693, "electrons": "24 σ, 24 π, 6 δ", "spin": 2, "S²": 2.06, "highest_filled_level_eV": -3.66, "dipole_D": 2.34, "next_configuration_eV": 0.74, "starts_tried": 19}, {"distance_Å": 1.3, "screening": 0.00488, "electrons": "24 σ, 24 π, 6 δ", "spin": 2, "S²": 2.07, "highest_filled_level_eV": -3.41, "dipole_D": 2.62, "next_configuration_eV": 0.41, "starts_tried": 18}, {"distance_Å": 1.4, "screening": 0.00345, "electrons": "25 σ, 24 π, 5 δ", "spin": 2, "S²": 2.01, "highest_filled_level_eV": -3.66, "dipole_D": 3.35, "next_configuration_eV": 0.04, "starts_tried": 18}, {"distance_Å": 1.5, "screening": 0.00237, "electrons": "25 σ, 24 π, 5 δ", "spin": 2, "S²": 2.01, "highest_filled_level_eV": -3.77, "dipole_D": 3.28, "next_configuration_eV": 0.46, "starts_tried": 18}, {"distance_Å": 1.6, "screening": 0.00159, "electrons": "25 σ, 24 π, 5 δ", "spin": 2, "S²": 2.02, "highest_filled_level_eV": -3.89, "dipole_D": 3.09, "next_configuration_eV": 0.72, "starts_tried": 18}, {"distance_Å": 1.8, "screening": 0.000608, "electrons": "25 σ, 24 π, 5 δ", "spin": 2, "S²": 2.05, "highest_filled_level_eV": -3.89, "dipole_D": 2.91, "spin_in_other_methods": {"Hartree–Fock": 6, "MP2": 0, "CCSD(T)": 0}, "next_configuration_eV": 0.33, "starts_tried": 24}, {"distance_Å": 2.0, "screening": 2.48e-05, "electrons": "26 σ, 22 π, 6 δ", "spin": 6, "S²": 12.01, "highest_filled_level_eV": -4.0, "dipole_D": 1.02, "spin_in_other_methods": {"LDA": 4, "ωB97M-V": 4}, "next_configuration_eV": 0.06, "starts_tried": 23}, {"distance_Å": 2.2, "screening": -0.000411, "electrons": "26 σ, 22 π, 6 δ", "spin": 6, "S²": 12.01, "highest_filled_level_eV": -3.81, "dipole_D": 1.26, "next_configuration_eV": 0.34, "starts_tried": 21}, {"distance_Å": 2.4, "screening": -0.000647, "electrons": "26 σ, 22 π, 6 δ", "spin": 6, "S²": 12.01, "highest_filled_level_eV": -3.7, "dipole_D": 1.33, "next_configuration_eV": 0.54, "starts_tried": 19}]}, "convergence_with_the_basis": [{"distance_Å": 0.35, "r²SCAN_eV": {"double_zeta": 2750.9, "triple_zeta": 2728.8, "quadruple_zeta": 2726.3}, "triple_over_quadruple_in_%": 0.1}, {"distance_Å": 0.7, "r²SCAN_eV": {"double_zeta": 360.6, "triple_zeta": 358.3, "quadruple_zeta": 357.7}, "triple_over_quadruple_in_%": 0.2}, {"distance_Å": 1.3, "r²SCAN_eV": {"double_zeta": 29.05, "triple_zeta": 28.84, "quadruple_zeta": 28.78}, "triple_over_quadruple_in_%": 0.2}, {"distance_Å": 1.8, "r²SCAN_eV": {"double_zeta": 2.655, "triple_zeta": 2.591, "quadruple_zeta": 2.579}, "triple_over_quadruple_in_%": 0.5}], "against_VASP": {"about": "How close VASP's PAW files can come. These are other runs than those above: r²SCAN without spin and with Fermi smearing of 0.3 eV, for the pair and its atoms, so that both codes treat spin and occupations alike. The values are free energies. VASP had its PBE-made files, a cubic box of 11 Å and the stated cutoff. Its error is against PySCF with all electrons, and includes those of its frozen cores, its overlapping spheres, its cutoff and its box, and that of PySCF's basis. The box's reached 3.5% in tests with Cs, at 3 eV. VASP's error is given as a percentage only where the all-electron repulsion is over 3 eV. A null is a run that didn't converge or finish, as VASP's may not where its spheres overlap far.", "values": [{"distance_Å": 0.8, "all_electrons_eV": 231.0, "VASP_eV": {"Al and Nb_pv at 400 eV": 80.08, "Al and Nb_sv at 400 eV": 121.4, "Al_sv_GW and Nb_sv_GW at 900 eV": null}, "error_in_%": {"Al and Nb_pv at 400 eV": -65.3, "Al and Nb_sv at 400 eV": -47.4}}, {"distance_Å": 0.9, "all_electrons_eV": 154.6, "VASP_eV": {"Al and Nb_pv at 400 eV": 58.28, "Al and Nb_sv at 400 eV": 91.58, "Al_sv_GW and Nb_sv_GW at 900 eV": null}, "error_in_%": {"Al and Nb_pv at 400 eV": -62.3, "Al and Nb_sv at 400 eV": -40.8}}, {"distance_Å": 1.0, "all_electrons_eV": 102.9, "VASP_eV": {"Al and Nb_pv at 400 eV": 44.83, "Al and Nb_sv at 400 eV": 73.19, "Al_sv_GW and Nb_sv_GW at 900 eV": 104.0}, "error_in_%": {"Al and Nb_pv at 400 eV": -56.4, "Al and Nb_sv at 400 eV": -28.9, "Al_sv_GW and Nb_sv_GW at 900 eV": 1.0}}, {"distance_Å": 1.1, "all_electrons_eV": 66.86, "VASP_eV": {"Al and Nb_pv at 400 eV": 35.34, "Al and Nb_sv at 400 eV": 54.7, "Al_sv_GW and Nb_sv_GW at 900 eV": 68.5}, "error_in_%": {"Al and Nb_pv at 400 eV": -47.1, "Al and Nb_sv at 400 eV": -18.2, "Al_sv_GW and Nb_sv_GW at 900 eV": 2.5}}, {"distance_Å": 1.2, "all_electrons_eV": 42.87, "VASP_eV": {"Al and Nb_pv at 400 eV": 27.53, "Al and Nb_sv at 400 eV": 37.85, "Al_sv_GW and Nb_sv_GW at 900 eV": 43.77}, "error_in_%": {"Al and Nb_pv at 400 eV": -35.8, "Al and Nb_sv at 400 eV": -11.7, "Al_sv_GW and Nb_sv_GW at 900 eV": 2.1}}, {"distance_Å": 1.3, "all_electrons_eV": 27.33, "VASP_eV": {"Al and Nb_pv at 400 eV": 20.68, "Al and Nb_sv at 400 eV": 25.5, "Al_sv_GW and Nb_sv_GW at 900 eV": 27.8}, "error_in_%": {"Al and Nb_pv at 400 eV": -24.3, "Al and Nb_sv at 400 eV": -6.7, "Al_sv_GW and Nb_sv_GW at 900 eV": 1.7}}, {"distance_Å": 1.4, "all_electrons_eV": 17.31, "VASP_eV": {"Al and Nb_pv at 400 eV": 14.79, "Al and Nb_sv at 400 eV": 16.77, "Al_sv_GW and Nb_sv_GW at 900 eV": 17.56}, "error_in_%": {"Al and Nb_pv at 400 eV": -14.5, "Al and Nb_sv at 400 eV": -3.1, "Al_sv_GW and Nb_sv_GW at 900 eV": 1.4}}, {"distance_Å": 1.5, "all_electrons_eV": 10.74, "VASP_eV": {"Al and Nb_pv at 400 eV": 9.964, "Al and Nb_sv at 400 eV": 10.64, "Al_sv_GW and Nb_sv_GW at 900 eV": 10.87}, "error_in_%": {"Al and Nb_pv at 400 eV": -7.2, "Al and Nb_sv at 400 eV": -1.0, "Al_sv_GW and Nb_sv_GW at 900 eV": 1.2}}, {"distance_Å": 1.6, "all_electrons_eV": 6.315, "VASP_eV": {"Al and Nb_pv at 400 eV": 6.188, "Al and Nb_sv at 400 eV": 6.317, "Al_sv_GW and Nb_sv_GW at 900 eV": 6.38}, "error_in_%": {"Al and Nb_pv at 400 eV": -2.0, "Al and Nb_sv at 400 eV": 0.0, "Al_sv_GW and Nb_sv_GW at 900 eV": 1.0}}, {"distance_Å": 1.8, "all_electrons_eV": 1.223, "VASP_eV": {"Al and Nb_pv at 400 eV": 1.315, "Al and Nb_sv at 400 eV": 1.223, "Al_sv_GW and Nb_sv_GW at 900 eV": 1.234}}, {"distance_Å": 2.0, "all_electrons_eV": -1.135, "VASP_eV": {"Al and Nb_pv at 400 eV": -1.074, "Al and Nb_sv at 400 eV": -1.134, "Al_sv_GW and Nb_sv_GW at 900 eV": -1.132}}]}, "notes_on_the_results": {"doubts": ["At 0.6, 0.7, 1.5, 1.8 Å a coupled-cluster amplitude is over 0.25, so one determinant describes the pair poorly, and MP2 and CCSD(T) are less sure there."]}, "run_times": ["a free atom's levels in PySCF, in r²SCAN and then Hartree–Fock, to choose its frozen core, 2 runs (1 atoms): 2 to 13 s each on 16 vCPUs (AMD EPYC).", "all-electron runs of a free atom in PySCF: a search of its configurations in r²SCAN, and then LDA, PBE0, ωB97M-V, Hartree–Fock, MP2 and CCSD(T), 2 runs (1 atoms): 10 to 364 s each on 16 vCPUs (AMD EPYC).", "all-electron runs of the pair at each distance in PySCF: a search of its configurations in r²SCAN, and then LDA, PBE0, ωB97M-V, Hartree–Fock, MP2 and CCSD(T) (2 atoms): 5,124 s on 32 vCPUs (Intel Xeon).", "a search of the pair's configurations, in all-electron Hartree–Fock in PySCF (2 atoms): 1,356 s on 16 vCPUs (AMD EPYC).", "all-electron runs of a free atom in PySCF, from each high-spin filling of its s and d orbitals: r²SCAN, LDA, PBE0, ωB97M-V, Hartree–Fock, MP2 and CCSD(T) (1 atoms): 454 s on 16 vCPUs (Intel Xeon).", "all-electron r²SCAN single points without spin in PySCF, of the pair and its atoms (2 atoms): 85 s on 16 vCPUs (Intel Xeon)."]}